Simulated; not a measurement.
{"formula": "Sr3LuCrO6", "space_group": "R-3c", "property": "effective masses", "method": {"name": "r²SCAN+U without spin–orbit coupling or phonons, as the bare bands' conductivity masses, averaged over each edge's carriers at 300 K", "program": "The DFT code and BoltzTraP2 26.3.1"}, "notes": ["A carrier's mass is the harmonic mean over directions.", "The distance to the next band is the least at one k-point, among the states within 0.1 eV of the edge.", "r²SCAN puts lutetium's filled 4f level too high, so it may form the valence top here or mix into it, where a real crystal's doesn't.", "The moments are held in their order, which a real crystal may have lost at 300 K. Another order, even of nearly the same energy, can halve or double a heavy mass.", "These masses can depend strongly on the U, and with the same U two codes differed by a quarter in one of our tests. Real carriers in such a crystal may hop as small polarons, which are left out.", "Coordinates of k are in the reciprocal axes of the conventional cell.", "The remaining notes are on the crystal's structure and ground state.", "In our tests on oxides, the gap in r²SCAN with a U missed measured ones by 0.5 eV on average, and was about as often too wide as too narrow.", "r²SCAN+U can choose the wrong magnetic order, or give one to a crystal that really has none."], "caution": "Some of these results are doubtful; see the notes after them.", "values": {"electron_mass_mₑ": 2.3, "electron_masses_by_direction_mₑ": {"in the ab plane": 2.9, "along c": 1.6}, "electron_density_of_states_mass_mₑ": 4.5, "effective_density_of_conduction_states_at_300_K_per_cm3": 2.4e+20, "conduction_bottom_at": "zone-boundary point k = (0.5, 0, 0.5)", "distance_to_the_next_conduction_band_of_its_spin_eV": 0.14, "hole_mass_mₑ": 12, "hole_masses_by_direction_mₑ": {"in the ab plane": 14, "along c": 9.0}, "hole_density_of_states_mass_mₑ": 16, "effective_density_of_valence_states_at_300_K_per_cm3": 1.6e+21, "valence_top_at": "zone-boundary point k = (0, 1, 0.5)", "distance_to_the_next_valence_band_of_its_spin_eV": 0.0}, "structure": {"cell": {"a": 9.746, "c": 11.172}, "sites": [["Sr", "18e", 0.366, 0, 0.25], ["Lu", "6a", 0, 0, 0.25], ["Cr", "6b", 0, 0, 0], ["O", "36f", 0.0201, 0.1729, 0.3885]], "relaxed_in": "r²SCAN+U (U = 1 eV on Cr)", "starting_structure": "a guess, made by putting other elements into another crystal's structure, and relaxing or resizing it with learned potentials"}, "ground_state": {"method": "r²SCAN+U", "program": "dft", "energy_above_hull_meV_per_atom": 0, "magnetic_order": "antiferromagnetic"}, "notes_on_the_results": {"notes": ["Two bands of one spin meet at the valence top, to within 5 meV."], "on_the_method": {"known_error": "We have no test on magnets or on bands as narrow as its holes', whose masses depend strongly on the functional and the U, and whose real carriers often hop as small polarons."}}, "run_times": {"this_property": ["r²SCAN+U single point with band energies, 6 runs (22 atoms, 128 k-points, spin-polarised): from 21 s (bands at 1 k-point) to 2.0 min (bands at 320 k-points) on 16 vCPUs (Intel Xeon), summing to 6.7 min.", "BoltzTraP2, band interpolation and Boltzmann transport (22 atoms, 14 bands, 538 irreducible k-points): 7 s on 4 vCPUs (AMD EPYC).", "Together these used 1.8 vCPU-hours."]}}